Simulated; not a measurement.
{"formula": "Ag6AuZn", "space_group": "Amm2", "property": "electric field gradients and quadrupole couplings", "method": {"name": "r²SCAN", "program": "dft", "known_error": "These runs use's own PAW data, which differ from the ground state's."}, "notes": ["The gradients are for atoms at rest. Vzz is the tensor's principal value of largest size. A coupling is the size of eQVzz/h, for the isotope's tabulated quadrupole moment Q (Stone, IAEA, INDC(NDS)-0833, 2021). A site's number counts its element's sites in the structure's order.", "Spin–orbit coupling is left out, which can move the gradients at and beside Au. In our tests it moved some heavy elements' by next to nothing, and Bi's in Bi₂Se₃ by over half."], "caution": "Some of these results are doubtful; see the notes after them.", "values": {"sites": {"Ag1": {"Vzz_1e21_V_per_m2": -2.46, "asymmetry": 0.15}, "Ag2": {"Vzz_1e21_V_per_m2": 1.38, "asymmetry": 0.52}, "Ag3": {"Vzz_1e21_V_per_m2": -2.71, "asymmetry": 0.15}, "Ag4": {"Vzz_1e21_V_per_m2": 1.77, "asymmetry": 0.67}, "Au": {"Vzz_1e21_V_per_m2": 2.99, "asymmetry": 0.01, "Vzz_axis": "along a", "isotope": "197Au", "quadrupole_coupling_size_MHz": 39.5, "highest_NQR_line_MHz": 19.8}, "Zn": {"Vzz_1e21_V_per_m2": 0.8, "asymmetry": 0.91, "isotope": "67Zn", "quadrupole_coupling_size_MHz": 2.37, "highest_NQR_line_MHz": 0.637}}}, "structure": {"cell": {"a": 4.696, "b": 5.767, "c": 9.997}, "sites": [["Ag", "2a", 0, 0, 0], ["Ag", "2b", 0.5, 0, 0.1649], ["Ag", "4d", 0, 0.2484, 0.75], ["Ag", "4e", 0.5, 0.2491, 0.9133], ["Au", "2a", 0, 0, 0.5047], ["Zn", "2b", 0.5, 0, 0.6612]], "relaxed_in": "r²SCAN", "starting_structure": "a calculated one from the Alexandria database"}, "ground_state": {"method": "r²SCAN", "program": "dft", "energy_above_hull_meV_per_atom": 27, "magnetic_order": "none"}, "notes_on_the_results": {"notes": ["At Au, a coarser mesh of k-points changes the gradient by 7%.", "By Löwdin's projections in the DFT code, Au's d orbitals hold 9.80 electrons, and dxy + dx²−y² − (dxz + dyz)/2 − dz² is 0.00, with z along the axis of Vzz. These counts move charge from anions to cations, so they compare only between sites with like neighbours, and to about 0.03 electron. A positive imbalance makes Vzz more positive, but uneven p orbitals, which aren't counted, often outweigh it.", "The gradient at Au is less sure than the known error says. Those of linear gold(I) were 11 to 38% too small, and those of square-planar gold(III) up to 1.9 mm/s off, most of all where the measured one is near zero.", "At Ag1, Ag2, Ag3, Ag4 and Zn, a coarser mesh of k-points may change the gradient by up to a quarter, or by 0.04 × 10²¹ V/m² where it is small.", "Where the asymmetry is near 1, Vzz's sign and axis say little."]}, "run_times": {"this_property": ["r²SCAN single point with electric field gradients (8 atoms, 2,940 k-points): 1.9 min on 4 vCPUs (Intel Xeon).", "r²SCAN single point with electric field gradients on a coarser k-mesh as a check (8 atoms, 1,344 k-points): 1.7 min on 4 vCPUs (Intel Xeon).", "r²SCAN single point (8 atoms, 672 k-points): 45 s on 16 vCPUs (AMD EPYC).", "Together these used 27 vCPU-minutes."]}}